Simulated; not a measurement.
{"formula": "Si2CN4", "space_group": "Aea2", "property": "a dopant's or impurity's charge states, levels and formation energy", "of": {"defect": "Cd on Si's site"}, "series": ["Guests on Si's site in Si2CN4 (Aea2)", "Cd on Si's site in different crystals"], "results": {"r²SCAN": {"method": {"name": "r²SCAN supercell at one k-point, searched from several starting structures in PBEsol, corrected for its size, and set against HSE06's band edges, with the energies of the states that are stable or nearly so from a larger supercell of 168 atoms", "program": "VASP 6.6.1 for the supercells and the alignment of the band edges, and our DFT code for the host's permittivities, gap in HSE06 and competing phases, with our own scripts for the search, the relaxations and the size correction", "known_error": "As it's run here, against 16 measured levels of s and p elements on a site (12 in Si or Ge), this method was 0.09 eV off on average, or 7% of the gap (34% at worst), where guessing mid-gap is 31% off. That passed our mark. It gave no value for 2 more. The tests of the method as it's run here weren't blind: the calculation, and our rules for which values count, were refined after results on those cases had been seen, though nothing was fitted to them. Localised holes have come out as much as 0.8 eV too deep, which for Zn in Ga₂O₃ was 108% of the measured depth. Formation energies were checked only for 8 interstitial 3d metals in Si, and were 0.43 eV (16%) from measured ones on average, and mostly too low.", "formation_energies": "They are VASP's, all lowered by 0.12 eV, which is our DFT code's difference from it on single points at a charge of −2, each with its own elements. That is because VASP's PAW files here are lighter."}, "values": {"host_band_gap_in_HSE06_eV": 5.77, "stable_charges": null, "transition_levels": [{"charges": "0/-1", "above_valence_band_eV": null, "below_conduction_band_eV": null}, {"charges": "-1/-2", "rests_on": "the carrier's orbital in the distorted cell without it, which avoids self-interaction", "above_valence_band_eV": 2.29, "below_conduction_band_eV": 3.48, "kind": "hole localised at the defect"}, {"charges": "-2/-4", "above_valence_band_eV": 5.07, "below_conduction_band_eV": 0.7}], "formation_energy_with_fermi_level_at_valence_band_top_eV": {"0": null, "-1": 5.73, "-2": 8.02, "-4": 18.16}, "formation_energy_with_fermi_level_in_mid_gap_eV": 2.25, "growth_for_these_energies": {"chemical_potentials_from_elements_at_0_K_eV": {"Cd": -0.08, "Si": -2.98}, "in_equilibrium_with": ["the phases into which the crystal would decompose, in its place", "elemental C", "solid CdCN₂ from the Materials Project", "solid Si₃N₄ from the Materials Project"]}, "unpaired_electrons": {"-1": 1, "-2": 0, "-4": 0}, "capture_of_a_carrier": {"charge_before": -1, "captures": "electron", "zero_phonon_line_eV": 3.48, "relaxation_energy_eV": 0.66, "mean_phonon_energy_meV": 88, "huang_rhys_factor": 7.6, "classical_barrier_to_nonradiative_capture_eV": 2.98, "emission_peak_if_radiative_eV": 2.81, "emission_width_at_300_K_eV": 0.59}}, "bader_charges": {"method": "Bader's partition of r²SCAN's density in our DFT code, on VASP's structures and spins, in units of e. They are usually much smaller than formal charges.", "by_the_cell's_charge": {"+2": {"guest": 1.16, "atom_that_it_replaces": 3.25, "nearest_neighbours": [{"element": "C", "count": 1, "mean_charge": 0.94, "in_the_perfect_crystal": 1.94}, {"element": "N", "count": 2, "mean_charge": -2.19, "in_the_perfect_crystal": -2.41}]}, "−2": {"guest": 1.17, "atom_that_it_replaces": 3.25, "nearest_neighbours": [{"element": "N", "count": 4, "mean_charge": -2.05, "in_the_perfect_crystal": -2.26}]}, "−4": {"guest": 1.16, "atom_that_it_replaces": 3.25, "nearest_neighbours": [{"element": "N", "count": 4, "mean_charge": -2.06, "in_the_perfect_crystal": -2.26}]}}}, "second_code": {"method": "Our DFT code repeated the stable states in r²SCAN as single points on VASP's structures and spins, with its own PAW files and its own energies of the elements. It then searched each for a lower electronic state, with the spin free and the atoms held. The structures, the band edges, any change in a larger supercell and any hydrogen-like estimate are taken from the first calculation, so those aren't checked. For a localised carrier only the closed shell at its structure was repeated, since its energy is taken from that.", "levels_above_valence_band": {"(−1/−2)": {"VASP_eV": 2.29, "dft_eV": 2.29, "difference_as_percent_of_the_gap": 0.0}, "(−2/−4)": {"VASP_eV": 5.07, "dft_eV": 5.11, "difference_as_percent_of_the_gap": 0.7}}, "formation_energy_from_the_elements_in_mid_gap": {"VASP_eV": 5.26, "dft_eV": 5.15, "difference_as_percent": -2.2}, "search_by_charge": {"+2": "It found no state more than 0.05 eV lower.", "−2": "It found no state more than 0.05 eV lower.", "−4": "It found no state more than 0.05 eV lower."}}}, "HSE06": {"method": {"name": "HSE06 supercell at one k-point, with the atoms relaxed from where r²SCAN left them after a search in PBEsol, and also from where the other hybrid did, and corrected for its size, with r²SCAN's changes of energy in a larger supercell of 168 atoms", "program": "Our DFT code, after the semilocal runs in VASP 6.6.1, with our own scripts for the search, the relaxations and the size correction", "known_error": "As it's run here, against 18 measured levels of s and p elements on a site (13 in Si or Ge), this method was 0.08 eV off on average, or 9% of the gap (36% at worst), and mostly too high, where guessing mid-gap is 32% off. That passed our mark. The tests of the method as it's run here weren't blind: the calculation, and our rules for which values count, were refined after results on those cases had been seen, though nothing was fitted to them. It usually binds a localised hole less deeply than the study in r²SCAN does."}, "values": {"host_band_gap_eV": 5.78, "stable_charges": [2, -1, -2, -4], "further_charges_may_be_stable": true, "transition_levels": [{"charges": "+2/-1", "above_valence_band_eV": 1.12, "below_conduction_band_eV": 4.66}, {"charges": "-1/-2", "above_valence_band_eV": 1.67, "below_conduction_band_eV": 4.11}, {"charges": "-2/-4", "above_valence_band_eV": 5.11, "below_conduction_band_eV": 0.68}], "capture_of_a_carrier": {"charge_before": -1, "captures": "electron", "zero_phonon_line_eV": 4.11, "relaxation_energy_eV": 1.02, "mean_phonon_energy_meV": 102, "huang_rhys_factor": null, "classical_barrier_to_nonradiative_capture_eV": 2.34, "emission_peak_if_radiative_eV": 3.09, "emission_width_at_300_K_eV": 0.77}}}, "DD-RSH-CAM": {"method": {"name": "DD-RSH-CAM supercell at one k-point, with the atoms relaxed from where r²SCAN left them after a search in PBEsol, and also from where the other hybrid did, and corrected for its size, with r²SCAN's changes of energy in a larger supercell of 168 atoms", "program": "Our DFT code, after the semilocal runs in VASP 6.6.1, with our own scripts for the search, the relaxations and the size correction", "known_error": "As it's run here, against 16 measured levels of s and p elements on a site (13 in Si or Ge), this method was 0.10 eV off on average, or 10% of the gap (42% at worst), and mostly too high, where guessing mid-gap is 31% off. That passed our mark. It gave no value for 2 more. The tests of the method as it's run here weren't blind: the calculation, and our rules for which values count, were refined after results on those cases had been seen, though nothing was fitted to them. Localised holes have come out over 1 eV too deep, which for Li in MgO is over 150% of the measured depth."}, "values": {"host_band_gap_eV": 7.46, "stable_charges": [4, 3, 2, -1, -2, -4], "further_charges_may_be_stable": true, "transition_levels": [{"charges": "+4/+3", "above_valence_band_eV": 0.43, "below_conduction_band_eV": 7.03}, {"charges": "+3/+2", "above_valence_band_eV": 0.69, "below_conduction_band_eV": 6.77}, {"charges": "+2/-1", "above_valence_band_eV": 1.96, "below_conduction_band_eV": 5.5}, {"charges": "-1/-2", "above_valence_band_eV": 2.71, "below_conduction_band_eV": 4.75}, {"charges": "-2/-4", "above_valence_band_eV": 6.12, "below_conduction_band_eV": 1.33}], "capture_of_a_carrier": {"charge_before": -1, "captures": "electron", "zero_phonon_line_eV": 4.75, "relaxation_energy_eV": 1.16, "mean_phonon_energy_meV": 102, "huang_rhys_factor": null, "classical_barrier_to_nonradiative_capture_eV": 2.79, "emission_peak_if_radiative_eV": 3.59, "emission_width_at_300_K_eV": 0.82}}}}, "agreement": "The functionals HSE06 and DD-RSH-CAM agree that this defect can turn positive (a donor level) or negative (an acceptor level), but not on its charges: in HSE06 it is stable at a charge of +2, −1, −2 and −4; in DD-RSH-CAM at +4, +3, +2, −1, −2 and −4. A level counts here however deep it is, and needn't dope the crystal. Further charges may be stable in each. The defect has no settled list of charges in r²SCAN. Of the levels that can be compared, (−1/−2) differs most: r²SCAN, HSE06 and DD-RSH-CAM put it 40%, 29% and 36% of the way up their gaps, and differ by 11% of the gap. Levels that aren't settled in r²SCAN are left out of this comparison, and may differ more. These results aren't independent: the hybrids start from r²SCAN's structures and spins, or from each other's, and try no other charge, and r²SCAN takes HSE06's band edges.", "formation_energy_from_the_elements_in_mid_gap": {"about": "The guest comes from its element at 0 K, and any atom that it replaces returns to its own, so no compound limits their chemical potentials. The Fermi level is in the middle of HSE06's gap, and each method has its own lowest charge there. The elements have r²SCAN's structures and magnetic orders in each method, but for weak moments and moves worth under 0.05 eV, and any change that r²SCAN found in a larger supercell is added in each. Unless it's noted otherwise, the r²SCAN and rev-vdW-DF2 values are VASP's, shifted by our DFT code's difference from it on single points in r²SCAN. The HSE06 value comes from the same code and supercells as its levels, with no dispersion forces. The rev-vdW-DF2 value comes from single points in VASP on r²SCAN's structures and spins, at each charge within 0.5 eV of the lowest in r²SCAN. HSE06's and rev-vdW-DF2's formation energies haven't been checked against measurements.", "r²SCAN": {"program": "VASP, shifted towards our DFT code", "charge": -2, "energy_eV": 5.15}, "HSE06": {"program": "our DFT code", "charge": -2, "energy_eV": 5.27, "by_charge_with_fermi_level_at_valence_band_top_eV": {"+2": 6.01, "−1": 9.38, "−2": 11.05, "−4": 21.27}}, "rev-vdW-DF2": {"program": "VASP, shifted towards our DFT code", "charge": -2, "energy_eV": 4.82}, "agreement": {"on_the_sign": "they agree", "spread_eV": 0.45, "spread_as_percent_of_the_mean_size": 9}}, "explaining_quantities": {"about": "These are for the first supercell, and the charges that came out stable, except those whose energy is only an estimate. Each functional relaxes from the last one's structure, and stops once it's predicted to gain under 8 meV more (16 in r²SCAN, after its first step), so distances may be a few hundredths of an Å off its own minimum, or still the last one's. One k-point can split bonds that should be equal, by as much as 6% for a soft centre in a narrow gap, and so a splitting of that size doesn't show a real distortion. A guest's move off its site may be false too. Orbitals are Kohn–Sham ones at the supercell's one k-point, which misses the band edges, and count from that functional's own valence-band top with no correction for the cell's charge, so they aren't transition levels. The nearest atoms needn't all be bonded.", "host_band_edges_on_r²SCAN's_structure_with_the_mean_potentials_aligned": {"r²SCAN": {"valence_band_top_eV": 0.0, "conduction_band_bottom_eV": 4.94}, "HSE06": {"valence_band_top_eV": -0.61, "conduction_band_bottom_eV": 5.17}}, "host_static_permittivity_in_r²SCAN_principal_values": [5.0, 5.1, 8.9], "r²SCAN": {"moments_and_shares": "within VASP's atomic spheres", "nearest_atoms_of_the_replaced_atom_Å": {"N": [1.69, 1.72, 1.73, 1.73]}, "by_charge": {"+2": {"is_settled": false, "nearest_atoms_Å": {"C": [2.12], "N": [2.12, 2.15, 2.97]}, "guest_off_its_site_Å": 1.12, "largest_move_of_a_host_atom_Å": 2.69, "the_cell's_moment_μB": 0, "highest_filled_orbital": {"eV": 0.46, "percent_on_the_guest": 1}, "lowest_empty_orbital": {"eV": 2.01, "percent_on_the_guest": 0}}, "-1": {"is_settled": false, "nearest_atoms_Å": {"N": [2.12, 2.14, 2.18, 2.2]}, "guest_off_its_site_Å": 0.41, "largest_move_of_a_host_atom_Å": 1.15, "percent_of_the_trapped_carrier_on_the_guest": 3}, "-2": {"is_settled": false, "nearest_atoms_Å": {"N": [2.12, 2.14, 2.19, 2.26]}, "guest_off_its_site_Å": 0.51, "largest_move_of_a_host_atom_Å": 1.22, "the_cell's_moment_μB": 0, "highest_filled_orbital": {"eV": 0.53, "percent_on_the_guest": 8}, "lowest_empty_orbital": {"eV": 5.12, "percent_on_the_guest": 0}}, "-4": {"is_settled": false, "nearest_atoms_Å": {"N": [2.13, 2.13, 2.2, 2.27]}, "guest_off_its_site_Å": 0.5, "largest_move_of_a_host_atom_Å": 1.27, "the_cell's_moment_μB": 0, "highest_filled_orbital": {"eV": 1.35, "percent_on_the_guest": 0}, "lowest_empty_orbital": {"eV": 4.38, "percent_on_the_guest": 0}}}}, "HSE06": {"moments_and_shares": "Hirshfeld's and Voronoi's, in our DFT code", "nearest_atoms_of_the_replaced_atom_Å": {"N": [1.69, 1.72, 1.73, 1.73]}, "by_charge": {"+2": {"nearest_atoms_Å": {"N": [2.11, 2.14, 2.91], "C": [2.14]}, "guest_off_its_site_Å": 1.13, "largest_move_of_a_host_atom_Å": 2.67, "the_cell's_moment_μB": 0, "highest_filled_orbital": {"eV": 0.42, "percent_on_the_guest": 1}, "lowest_empty_orbital": {"eV": 3.43, "percent_on_the_guest": 0}}, "-1": {"nearest_atoms_Å": {"N": [2.09, 2.1, 2.22, 2.32]}, "guest_off_its_site_Å": 0.66, "largest_move_of_a_host_atom_Å": 1.25, "the_cell's_moment_μB": 1, "moment_on_the_guest_μB": 0.02, "highest_filled_orbital": {"eV": 0.42, "percent_on_the_guest": 3}, "lowest_empty_orbital": {"eV": 1.69, "percent_on_the_guest": 2}}, "-2": {"nearest_atoms_Å": {"N": [2.1, 2.14, 2.18, 2.25]}, "guest_off_its_site_Å": 0.5, "largest_move_of_a_host_atom_Å": 1.18, "the_cell's_moment_μB": 0, "highest_filled_orbital": {"eV": 0.5, "percent_on_the_guest": 4}, "lowest_empty_orbital": {"eV": 6.0, "percent_on_the_guest": 0}}, "-4": {"nearest_atoms_Å": {"N": [2.12, 2.12, 2.18, 2.24]}, "guest_off_its_site_Å": 0.47, "largest_move_of_a_host_atom_Å": 1.22, "the_cell's_moment_μB": 0, "highest_filled_orbital": {"eV": 1.29, "percent_on_the_guest": 0}, "lowest_empty_orbital": {"eV": 5.33, "percent_on_the_guest": 0}}}}, "DD-RSH-CAM": {"moments_and_shares": "Hirshfeld's and Voronoi's, in our DFT code", "nearest_atoms_of_the_replaced_atom_Å": {"N": [1.69, 1.72, 1.73, 1.73]}, "by_charge": {"+4": {"nearest_atoms_Å": {"N": [2.08, 2.29, 2.33, 2.55]}, "guest_off_its_site_Å": 3.38, "largest_move_of_a_host_atom_Å": 1.76, "the_cell's_moment_μB": 0, "highest_filled_orbital": {"eV": 0.83, "percent_on_the_guest": 2}, "lowest_empty_orbital": {"eV": 5.7, "percent_on_the_guest": 0}}, "+3": {"nearest_atoms_Å": {"N": [2.13, 2.24, 2.8], "C": [2.14]}, "guest_off_its_site_Å": 1.31, "largest_move_of_a_host_atom_Å": 2.59, "the_cell's_moment_μB": 1, "moment_on_the_guest_μB": 0.01, "highest_filled_orbital": {"eV": 0.2, "percent_on_the_guest": 2}, "lowest_empty_orbital": {"eV": 3.83, "percent_on_the_guest": 2}}, "+2": {"nearest_atoms_Å": {"N": [2.12, 2.15, 2.83], "C": [2.17]}, "guest_off_its_site_Å": 1.16, "largest_move_of_a_host_atom_Å": 2.6, "the_cell's_moment_μB": 0, "highest_filled_orbital": {"eV": 0.39, "percent_on_the_guest": 1}, "lowest_empty_orbital": {"eV": 5.4, "percent_on_the_guest": 1}}, "-1": {"nearest_atoms_Å": {"N": [2.08, 2.11, 2.21, 2.33]}, "guest_off_its_site_Å": 0.64, "largest_move_of_a_host_atom_Å": 1.23, "the_cell's_moment_μB": 1, "moment_on_the_guest_μB": 0.01, "highest_filled_orbital": {"eV": 0.45, "percent_on_the_guest": 2}, "lowest_empty_orbital": {"eV": 3.78, "percent_on_the_guest": 1}}, "-2": {"nearest_atoms_Å": {"N": [2.1, 2.13, 2.17, 2.22]}, "guest_off_its_site_Å": 0.46, "largest_move_of_a_host_atom_Å": 1.16, "the_cell's_moment_μB": 0, "highest_filled_orbital": {"eV": 0.53, "percent_on_the_guest": 3}, "lowest_empty_orbital": {"eV": 7.66, "percent_on_the_guest": 0}}, "-4": {"nearest_atoms_Å": {"N": [2.12, 2.12, 2.18, 2.21]}, "guest_off_its_site_Å": 0.43, "largest_move_of_a_host_atom_Å": 1.18, "the_cell's_moment_μB": 0, "highest_filled_orbital": {"eV": 1.23, "percent_on_the_guest": 0}, "lowest_empty_orbital": {"eV": 6.94, "percent_on_the_guest": 0}}}}}, "structure": {"host": {"relaxed_in": "r²SCAN", "relaxed_by": "our DFT code", "cell": {"a": 5.467, "b": 13.926, "c": 4.85}, "sites": [["Si", "8b", 0.097, 0.2023, 0], ["C", "4a", 0, 0, 0.0491], ["N", "8b", 0.0282, 0.0856, 0.0553], ["N", "8b", 0.1257, 0.228, 0.6543]], "starting_structure": "a calculated one from the Materials Project"}, "defect_in_r²SCAN": {"supercell_vectors_Å": [[10.935, 0.0, 0.0], [5.467, -6.963, -7.274], [5.467, 6.963, -7.274]], "the_16_nearest_atoms_from_the_guest_by_charge_Å": {"+2, not settled": [["C", 0.12, -2.08, 0.41], ["N", 0.89, 1.02, -1.64], ["N", -0.51, 1.83, 1.0], ["N", -1.8, 1.84, -1.47], ["Si", -1.96, 2.22, 0.22], ["N", 2.72, 0.08, 1.25], ["Si", -0.24, 2.13, -2.21], ["N", 3.04, -0.72, 0.53], ["N", -2.54, -0.77, -1.8], ["N", 0.04, -3.23, 0.39], ["Si", -0.32, 2.11, 2.63], ["Si", 2.41, 0.81, -2.26], ["N", -3.22, 1.23, 0.93], ["N", 0.85, 1.0, 3.41], ["C", -2.48, -1.98, -1.9], ["N", 2.98, -0.79, -2.15]], "-1, not settled": [["N", 0.32, 0.44, -2.05], ["N", 1.95, 0.48, 0.74], ["N", -1.1, -1.74, 0.71], ["N", -1.13, 1.73, 0.76], ["C", -0.66, -2.82, 0.39], ["Si", 1.89, 0.36, 2.39], ["Si", -0.81, 1.58, -2.52], ["Si", -0.93, 1.77, 2.4], ["Si", -2.57, 1.8, -0.07], ["N", 0.34, 0.77, 3.08], ["Si", 1.89, 0.25, -2.58], ["N", -2.34, 1.33, -1.74], ["Si", 2.93, 1.55, -0.07], ["N", 2.42, -1.37, -2.42], ["N", 3.09, 1.23, -1.77], ["N", -3.73, 0.7, 0.67]], "-2, not settled": [["N", -1.02, -1.61, 0.92], ["N", 0.37, 0.55, -2.03], ["N", 1.97, 0.59, 0.74], ["N", -1.07, 1.84, 0.75], ["C", -0.61, -2.68, 0.58], ["Si", 1.93, 0.47, 2.39], ["Si", -0.75, 1.68, -2.51], ["Si", -2.51, 1.88, -0.06], ["Si", -0.89, 1.86, 2.39], ["N", -2.29, 1.43, -1.74], ["Si", 1.93, 0.35, -2.57], ["N", 0.39, 0.89, 3.1], ["Si", 2.97, 1.64, -0.06], ["N", 2.45, -1.28, -2.43], ["N", -0.14, -3.79, 0.3], ["N", -3.67, 0.79, 0.68]], "-4, not settled": [["N", -0.8, -1.58, 1.19], ["N", 0.41, 0.6, -2.01], ["N", 1.93, 0.75, 0.75], ["N", -1.07, 1.85, 0.75], ["C", -0.51, -2.65, 0.74], ["Si", -0.75, 1.68, -2.5], ["Si", -2.51, 1.84, -0.07], ["Si", 1.97, 0.54, 2.38], ["Si", -0.87, 1.85, 2.39], ["N", -2.27, 1.37, -1.74], ["Si", 1.95, 0.35, -2.56], ["N", 0.42, 0.9, 3.1], ["Si", 3.05, 1.65, -0.06], ["N", 2.43, -1.28, -2.38], ["N", -0.16, -3.76, 0.33], ["N", -3.65, 0.77, 0.69]]}}}, "notes": {"on all the methods": ["Charges from +4 to −4 were calculated, in a supercell of 84 atoms whose images lie 10.9 Å apart. There, at one mean-value k-point, away from Γ, VASP relaxed 158 defect structures with PBEsol, and then, with r²SCAN, the best at each charge that the defect held. A relaxation stops, often at its first step in the second functional, once it is predicted to gain under 4 meV more in the first or 8 meV in the second (16 after its first step), and that gain is counted. One that runs out of steps may have up to 50 meV left. The size correction (after Kumagai and Oba) uses a static permittivity of 5.0 to 8.9 by axis. Of the structures in PBEsol, 76 began from random distortions, at charges of +4, +3, +2, 0, −1, −2 and −4, and 28 of these came to no usable end. Where PBEsol left other forms near the best there, the lowest few were relaxed in r²SCAN too. Last, ten in PBEsol began from the best structure of a nearby charge. That stage, with its finds carried to nearby charges, lowered the first supercell's own state by 0.26 eV at −3 and 0.69 eV at −4.", "This Cd has no valence electron left to give once the defect's charge is −2, so at +2 the further holes are on the host's atoms.", "Only the nearest neighbours are listed, so longer bonds may be left out.", "Every value leaves out spin–orbit coupling, which in r²SCAN hardly changes the host's gap.", "The host was relaxed with its symmetry kept. On a coarser k-mesh that both codes took, VASP's gap with the supercell's PAW files differs from our DFT code's in HSE06 by +0.001 eV (+0.0%), and in DD-RSH-CAM by +0.026 eV (+0.4%).", "DD-RSH-CAM's share of exact exchange comes from the electronic permittivity in r²SCAN, and wasn't made self-consistent. Fitted to the screening in the random-phase approximation on r²SCAN's bands, its inverse range is 1.31 Å⁻¹.", "The search can still miss a lower structure. In 91 settled defects of a random sample, twelve further random starting structures at each charge that they held lowered the least energy at some Fermi level by over 0.1 eV in 11, in r²SCAN's first supercell. The median of those falls was 0.4 eV (17% of the gap), and the largest 1.9 eV. Counting unstable charges too, 27 of 424 states fell by over 0.1 eV. This record's values include no such further random structures.", "At a charge of −3, the stage with random starts replaced the search's earlier state, for a gain of under 0.5 eV. That earlier state didn't go on to any larger supercell or hybrid, where it could be the lower. ", "To scale any error here, 0.1 eV is 1.7% of this crystal's gap in HSE06. The tests and other runs of ours that the methods' notes cite mostly used earlier builds of the programs."], "on r²SCAN": ["Aligned by the mean electrostatic potential, HSE06's valence-band top lies 0.61 eV below r²SCAN's, and its conduction-band bottom 0.23 eV above r²SCAN's, whose gap is 4.94 eV with the supercell's settings. Unless it is said below, a deep level stays put while those edges move, so its depth changes by that edge's shift.", "With r²SCAN, VASP also relaxed the states that are stable or nearly so in a larger supercell, of 168 atoms whose images lie 13.9 Å apart, and corrected them likewise. That changed their energies by +0.34 eV at +4, +0.24 eV at +2, +0.14 eV at +1, +0.03 eV at −1 with the hole trapped, +0.10 eV at −2 and −0.36 eV at −4. One more state was run in that cell, but at a charge of −3, a carrier that was held in the first cell didn't stay localised there by our test, which can be too strict, so its energy is less sure. The results include those changes, while the structures and the relaxation that follows a capture are the first cell's. Any other charge takes the change of the nearest one that was repeated without a trapped carrier. Counting from the valence-band top, the first cell alone gave (+2/−1) unsettled at 0.91 eV; (−1/−2) at 2.22 eV; (−2/−4) at 5.30 eV. A still larger cell might move (−2/−4) by up to as much again, either way.", "The level (0/−1) isn't given: a further hole may well be held like the one before it, but this method can't show how deeply. At the level (−1/−2) the hole is localised on and around one N (one with 1 C and 1 Cd neighbours). Its energy is taken from the orbital that it empties, in the distorted cell with that orbital filled, since r²SCAN would spread it out, and moves with the valence-band top from r²SCAN to HSE06. The level (−2/−4) takes more than one electron at once (negative U), and there the charge −3 lies 2.03 eV higher.", "At a charge of −2, it has 4 N at 2.12 to 2.26 Å, where Si had 4 N at 1.69 to 1.73 Å, and lies 0.5 Å off the site, and one N atom has moved 1.2 Å away from the defect's site. At a charge of −4, it has 4 N at 2.13 to 2.27 Å, where Si had 4 N at 1.69 to 1.73 Å, and lies 0.5 Å off the site, and one N atom has moved 1.3 Å away from the defect's site. At a charge of +2, it has 1 C at 2.12 Å and 2 N at 2.12 to 2.15 Å, where Si had 4 N at 1.69 to 1.73 Å (of which 2 N are now 2.99 to 3.17 Å away), and lies 1.1 Å off the site, and one N atom has moved 2.7 Å off its site, and two N have formed a bond of 1.12 Å. At a charge of −1 the defect has the localised hole. 43% of its orbital is on one N, with 41% on another N nearby. The first N's bond to C, of 1.20 Å, hardly changes, and its bond to Cd, of 2.12 Å, lengthens by 0.06 Å.", "At a charge of +4 it or the atoms near it can rearrange, but the best such structure that was found misses being stable by 0.30 eV where it comes nearest: it has 4 N at 2.11 to 2.56 Å, where Si had 4 N at 1.69 to 1.73 Å (of which 3 N are now 3.39 to 4.15 Å away), and lies 3.4 Å off the site, and one N atom has moved 1.7 Å towards the defect's site, and two N have formed a bond of 1.32 Å.", "By these energies the crystal can't form from N₂ at 1000 K and 1 bar (−1.03 eV for N), so, of the growths that its competing phases allow, the one that needs the least of that gas is taken, whether or not it is the best. These energies put the crystal 82 meV per atom above its competing phases of other formulas, so it is taken as level with them, which narrows the chemical potentials' range or fixes them.", "At a charge of −1 the defect can capture an electron from the conduction-band bottom, which frees 3.48 eV. The atoms then move, by 2.1 amu^½ Å in mass-weighted distance, and give 0.66 eV to phonons, so the emission peaks at 2.81 eV. Of that relaxation, 0.27 eV is the correction for the cell's size, mostly for the ions' polarisation beyond it. The motion and its forces are only those within the cell. By the forces that set off that motion, the phonons' mean energy is 88 meV, and so the Huang–Rhys factor is 7.6. That makes the band 0.57 eV wide at half its height in the cold, and 0.59 eV at 300 K. The two states' parabolas cross 3.0 eV up, which is the classical barrier to capture without light. Any error in HSE06's gap passes into these energies. Stiff modes rule the phonons' mean energy, so the Huang–Rhys factor is a lower bound. The electron is taken from its band's edge, though by this method it first traps itself in this crystal, by 1.38 eV, which would lower the zero-phonon line by as much. In our tests of an earlier version of this method in GaN, emission peaks were 0.15 to 0.9 eV too low, or 4 to 26% of its gap.", "The search stops at a charge of −4, though the defect may have room for more electrons. So a level may be missing, and the formation energy too high where the Fermi level is high.", "These further numbers aren't settled. A state at a charge of 0 isn't counted, since this method can't put a further, loosely held hole on the same footing as the trapped first one. If it is counted, then by r²SCAN's own states, at +4, +3, +2, +1, 0, −1, −2, −3 and −4, without the trapped one, (+2/0) lies 0.95 eV above the valence-band top, and (0/−1) lies 1.12 eV above the valence-band top.", "By this method a hole also traps itself in the perfect crystal, by 0.30 eV, so no more than the rest of its depth binds it to the defect. Whether a charge more positive than 0 is stable isn't known, since that turns on an energy that this method can't give.", "These numbers aren't settled, and are only for information. The charges that came out stable are +2, −1, −2 and −4. With the Fermi level at the valence-band top, the formation energy came out at 3.49 eV at a charge of +4, 3.19 eV at +2, 4.58 eV at +1 and 5.48 eV or less at 0. A bound isn't a run's energy, but that of the next charge with a weakly bound carrier added. Counted from the valence-band top, the runs put the level (+2/−1) at 0.84 eV.", "With the Fermi level at the valence-band top, the formation energy is 15.12 eV at a charge of −3. By these runs that charge is never stable.", "With the Fermi level less than 1.76 eV below the conduction-band bottom its energy is below zero, so it would form until it had pushed the Fermi level back. No growth is in equilibrium with so unstable a crystal. ", "The supercell's shape and volume were held, and the strain around this Cd reaches its images, so the formation energies may be too high or too low.", "The size correction reaches 3.4 eV in the first supercell, so the energy at a charge of −4 is less sure. By this method, the last electron at a charge of −4 is bound hardly more deeply, if at all, than one that traps itself in the perfect crystal, which gains 1.38 eV with its self-interaction avoided. So it may belong or pass to the host, and that charge may not be stable. HSE06 often makes so wide a gap too narrow, by a few tenths of an eV or, in the widest, by over 2 eV, so levels may lie further from one edge or both than is given, and one just inside the true gap may be missed. The edges' error also passes into the formation energies of charged states, and of those with a shallow or localised carrier.", "The chemical potentials rest on energies at 0 K in r²SCAN, by our DFT code, of the elements, the host and any competing phases, each relaxed within its symmetry and searched for lower magnetic states in small cells. Those phases were picked from lists of known and predicted crystals by earlier calculations and learned potentials' estimates, so one may have been missed. Unmeasured cells that seem to be only the host with a little of the guest weren't counted."], "on HSE06": ["Our DFT code then relaxed the perfect cell and eleven of the defect's structures in HSE06, on the same lattice. The perfect cell's atoms moved by up to 0.01 Å, which gained 0.07 eV, and the defect's structures were given the same moves beforehand. The valence-band top and the gap of 5.78 eV are HSE06's by our DFT code for the crystal's own cell, whose atoms were relaxed likewise, but on a k-mesh and with its symmetry kept. That widened the gap by 0.01 eV.", "At each structure's end our DFT code searched for a lower electronic state, with the net spin free. The atoms were held in that search, so it can miss a state that is lower only once they have moved. For the states that count it found none more than 0.03 eV lower.", "At a charge of +4 the defect was also relaxed from the structure and spin that it has in DD-RSH-CAM, which gave no clearly lower state that it holds tightly.", "With r²SCAN, VASP also relaxed the states that are stable or nearly so in a larger supercell, of 168 atoms whose images lie 13.9 Å apart, and corrected them likewise. That changed their energies by +0.34 eV at +4, +0.24 eV at +2, +0.14 eV at +1, +0.03 eV at −1, +0.10 eV at −2 and −0.36 eV at −4. One more state was run in that cell, but at a charge of −3, a carrier that was held in the first cell didn't stay localised there by our test, which can be too strict, so its energy is less sure. HSE06 wasn't run in that cell, and its energies at those charges are given the same changes. A still larger cell might move a level by up to as much again, either way. Any other charge takes the change of the nearest one that was repeated without a trapped carrier. Where its own hole is spread and not trapped, that state takes the change of the one without it.", "As the Fermi level rises through the gap, the defect's charge goes from +2 to −1, then −2, then −4. (+2/−1) lies 1.12 eV above the valence-band top and 4.66 eV below the conduction-band bottom. It takes more than one electron at once (negative U), and there the charge +1 lies 0.40 eV higher and 0 lies 0.35 eV higher. (−1/−2) lies 1.67 eV above the valence-band top and 4.11 eV below the conduction-band bottom. (−2/−4) lies 5.11 eV above the valence-band top and 0.68 eV below the conduction-band bottom. It takes more than one electron at once (negative U), and there the charge −3 lies 0.50 eV higher.", "Counting from the valence-band top, the study from r²SCAN's energies, in HSE06's gap of 5.77 eV on r²SCAN's structure, has (+2/−1) unsettled at 0.84 eV; (−1/−2) at 2.29 eV; (−2/−4) at 5.07 eV. That study's energy at a charge of −1 isn't plain r²SCAN's, whose self-interaction tends to spread a carrier. The trapped hole's energy is taken from its orbital, as calculated in the same structure without that carrier. Not all of that study's levels are settled.", "At a charge of −2, it has 4 N at 2.10 to 2.25 Å, where Si had 4 N at 1.69 to 1.73 Å, and lies 0.5 Å off the site, and one N atom has moved 1.2 Å away from the defect's site. At a charge of −1, with one unpaired electron and 67% of the atoms' spin on one N, it has 4 N at 2.09 to 2.32 Å, where Si had 4 N at 1.69 to 1.73 Å, and lies 0.7 Å off the site, and one N atom has moved 1.2 Å away from the defect's site. At a charge of −4, it has 4 N at 2.12 to 2.24 Å, where Si had 4 N at 1.69 to 1.73 Å, and lies 0.5 Å off the site, and one N atom has moved 1.2 Å away from the defect's site. At a charge of +2, it has 2 N at 2.12 Å and 1 C at 2.14 Å, where Si had 4 N at 1.69 to 1.73 Å (of which 2 N are now 3.02 to 3.19 Å away), and lies 1.1 Å off the site, and one N atom has moved 2.7 Å off its site, and two N have formed a bond of 1.09 Å.", "At a charge of +4 it can rearrange, but the best such structure that was found misses being stable by 0.38 eV where it comes nearest: it has 3 N at 2.08 to 2.35 Å, where Si had 4 N at 1.69 to 1.73 Å (of which 3 N are now 3.36 to 4.12 Å away), and lies 3.4 Å off the site, and one N atom has moved 1.7 Å towards the defect's site, and two N have formed a bond of 1.30 Å.", "The defect's own relaxation in HSE06 gained 0.06 eV at +4, 0.28 eV at +3, 0.20 eV at +2, 0.10 eV at +1, 0.20 eV at 0, 0.18 eV at −1, 0.03 eV at −2, 1.77 eV at −3 and 0.03 eV at −4. With self-interaction taken out, the study in r²SCAN traps a hole 2.29 eV from the valence-band top, at a charge of −1. Methods can differ by half an eV or more on such a carrier, even on one structure.", "At a charge of −1 the defect can capture an electron from the conduction-band bottom, which frees 4.11 eV. The atoms then move, by 3.0 amu^½ Å in mass-weighted distance, and give 1.02 eV to phonons, so the emission peaks at 3.09 eV. Of that relaxation, 0.29 eV is the correction for the cell's size, mostly for the ions' polarisation beyond it. The motion and its forces are only those within the cell. By the forces that set off that motion, the phonons' mean energy is 102 meV. That makes the band 0.76 eV wide at half its height in the cold, and 0.77 eV at 300 K. The two states' parabolas cross 2.3 eV up, which is the classical barrier to capture without light. Any error in HSE06's gap passes into these energies. Stiff modes rule the phonons' mean energy, and far softer ones the atoms' motion, so that Huang–Rhys factor can't be trusted. This hybrid's light, as it's calculated here, wasn't checked against measurement.", "The search stops at a charge of −4, though the defect may have room for more electrons. So a level may be missing where the Fermi level is high.", "In the study in r²SCAN, the last electron at a charge of −4 is bound hardly more deeply, if at all, than one that traps itself in the perfect crystal, which gains 1.38 eV with its self-interaction avoided. So it may belong or pass to the host, and that charge may not be stable. HSE06 often makes so wide a gap too narrow, by a few tenths of an eV or, in the widest, by over 2 eV, so levels may lie further from one edge or both than is given, and one just inside the true gap may be missed.", "The search can miss holes that are trapped on separate anions, and the hybrid was given a further start for them only where its notes say so, on one choice of atoms. So a state with several holes may lie lower than any here, by some tenths of an eV or more, which would move or add levels on the valence band's side."], "on DD-RSH-CAM": ["Our DFT code then relaxed the perfect cell and twelve of the defect's structures in DD-RSH-CAM, on the same lattice. The perfect cell's atoms moved by up to 0.05 Å, which gained 0.36 eV, and the defect's structures were given the same moves beforehand. The valence-band top and the gap of 7.46 eV are DD-RSH-CAM's by our DFT code for the crystal's own cell, whose atoms were relaxed likewise, but on a k-mesh and with its symmetry kept. That widened the gap by 0.04 eV. DD-RSH-CAM's share of exact exchange falls from 100% at short range to 30% at long range, which is the inverse of the crystal's electronic permittivity, and is half way between at 0.4 Å.", "At each structure's end our DFT code searched for a lower electronic state, with the net spin free. The atoms were held in that search, so it can miss a state that is lower only once they have moved. For the states that count it found none more than 0.03 eV lower.", "At a charge of +4 the defect was also relaxed from the structure and spin that it has in HSE06, which gave no clearly lower state that it holds tightly. At a charge of −3 the defect was also relaxed from the structure and spin that it has in HSE06, which gave the state that counts, whose gain on relaxing is from there.", "With r²SCAN, VASP also relaxed the states that are stable or nearly so in a larger supercell, of 168 atoms whose images lie 13.9 Å apart, and corrected them likewise. That changed their energies by +0.34 eV at +4, +0.24 eV at +2, +0.14 eV at +1, +0.03 eV at −1, +0.10 eV at −2 and −0.36 eV at −4. One more state was run in that cell, but at a charge of −3, a carrier that was held in the first cell didn't stay localised there by our test, which can be too strict, so its energy is less sure. DD-RSH-CAM wasn't run in that cell, and its energies at those charges are given the same changes. A still larger cell might move a level by up to as much again, either way. Any other charge takes the change of the nearest one that was repeated without a trapped carrier. Where its own hole is spread and not trapped, that state takes the change of the one without it.", "As the Fermi level rises through the gap, the defect's charge goes from +4 to +3, then +2, then −1, then −2, then −4. (+4/+3) lies 0.43 eV above the valence-band top and 7.03 eV below the conduction-band bottom. (+3/+2) lies 0.69 eV above the valence-band top and 6.77 eV below the conduction-band bottom. (+2/−1) lies 1.96 eV above the valence-band top and 5.50 eV below the conduction-band bottom. It takes more than one electron at once (negative U), and there the charge +1 lies 0.37 eV higher and 0 lies 0.13 eV higher. (−1/−2) lies 2.71 eV above the valence-band top and 4.75 eV below the conduction-band bottom. (−2/−4) lies 6.12 eV above the valence-band top and 1.33 eV below the conduction-band bottom. It takes more than one electron at once (negative U), and there the charge −3 lies 0.49 eV higher.", "Counting from the valence-band top, the study from r²SCAN's energies, in HSE06's gap of 5.8 eV, has (+2/−1) unsettled at 0.84 eV; (−1/−2) at 2.29 eV; (−2/−4) at 5.07 eV. That puts (−1/−2) 3.48 eV and (−2/−4) 0.70 eV below HSE06's conduction-band bottom. That study's energy at a charge of −1 isn't plain r²SCAN's, whose self-interaction tends to spread a carrier. The trapped hole's energy is taken from its orbital, as calculated in the same structure without that carrier. Not all of that study's levels are settled.", "At a charge of −2, it has 4 N at 2.10 to 2.22 Å, where Si had 4 N at 1.69 to 1.73 Å, and lies 0.5 Å off the site, and one N atom has moved 1.2 Å away from the defect's site. At a charge of −1, with one unpaired electron and 75% of the atoms' spin on one N, it has 4 N at 2.08 to 2.33 Å, where Si had 4 N at 1.69 to 1.73 Å, and lies 0.6 Å off the site, and one N atom has moved 1.2 Å away from the defect's site. At a charge of −4, it has 4 N at 2.12 to 2.21 Å, where Si had 4 N at 1.69 to 1.73 Å, and lies 0.4 Å off the site, and one N atom has moved 1.2 Å away from the defect's site. At a charge of +2, it has 2 N at 2.12 to 2.15 Å and 1 C at 2.17 Å, where Si had 4 N at 1.69 to 1.73 Å (of which 2 N are now 3.04 to 3.16 Å away), and lies 1.2 Å off the site, and one N atom has moved 2.6 Å off its site, and two N have formed a bond of 1.08 Å. At a charge of +3, with one unpaired electron and 77% of the atoms' spin on one N, it has 2 N at 2.13 to 2.24 Å and 1 C at 2.14 Å, where Si had 4 N at 1.69 to 1.73 Å (of which 2 N are now 3.18 to 3.30 Å away), and lies 1.3 Å off the site, and one N atom has moved 2.6 Å off its site, and two N have formed a bond of 1.07 Å.", "The defect's own relaxation in DD-RSH-CAM gained 0.37 eV at +4, 1.42 eV at +3, 1.24 eV at +2, 0.69 eV at +1, 0.75 eV at 0, 0.50 eV at −1, 0.18 eV at −2, 0.06 eV at −3 and 0.17 eV at −4. With self-interaction taken out, the study in r²SCAN traps a hole 2.29 eV from the valence-band top, at a charge of −1. Methods can differ by half an eV or more on such a carrier, even on one structure.", "At a charge of −1 the defect can capture an electron from the conduction-band bottom, which frees 4.75 eV. The atoms then move, by 3.2 amu^½ Å in mass-weighted distance, and give 1.16 eV to phonons, so the emission peaks at 3.59 eV. Of that relaxation, 0.29 eV is the correction for the cell's size, mostly for the ions' polarisation beyond it. The motion and its forces are only those within the cell. By the forces that set off that motion, the phonons' mean energy is 102 meV. That makes the band 0.81 eV wide at half its height in the cold, and 0.82 eV at 300 K. The two states' parabolas cross 2.8 eV up, which is the classical barrier to capture without light. Any error in DD-RSH-CAM's gap passes into these energies. Stiff modes rule the phonons' mean energy, and far softer ones the atoms' motion, so that Huang–Rhys factor can't be trusted. This hybrid's light, as it's calculated here, wasn't checked against measurement.", "The search stops at a charge of −4, though the defect may have room for more electrons. So a level may be missing where the Fermi level is high.", "In the study in r²SCAN, the last electron at a charge of −4 is bound hardly more deeply, if at all, than one that traps itself in the perfect crystal, which gains 1.38 eV with its self-interaction avoided. So it may belong or pass to the host, and that charge may not be stable.", "The search can miss holes that are trapped on separate anions, and the hybrid was given a further start for them only where its notes say so, on one choice of atoms. So a state with several holes may lie lower than any here, by some tenths of an eV or more, which would move or add levels on the valence band's side."]}, "run_times": ["HSE06 single point, with a search for lower states, in our DFT code, 2 runs (84 atoms): 77 to 262 s each on 8 vCPUs (AMD EPYC).", "HSE06 relaxation, with a search for lower states, in our DFT code, 13 runs (84 atoms): 236 to 2,261 s each on 8 vCPUs (AMD EPYC, Intel Xeon).", "HSE06 band edges of the host in our DFT code (14 atoms): 15 s on 16 vCPUs (AMD EPYC).", "HSE06 relaxation of the host's own cell in our DFT code (14 atoms): 46 s on 8 vCPUs (Intel Xeon).", "HSE06 band edges of the host in our DFT code (14 atoms): 40 s on 8 vCPUs (AMD EPYC).", "DD-RSH-CAM single point, with a search for lower states, in our DFT code, 2 runs (84 atoms): 174 to 283 s each on 8 vCPUs (AMD EPYC, Intel Xeon).", "DD-RSH-CAM relaxation, with a search for lower states, in our DFT code, 14 runs (84 atoms): 471 to 8,431 s each on 8 vCPUs (AMD EPYC, Intel Xeon).", "DD-RSH-CAM band edges of the host in our DFT code (14 atoms): 22 s on 16 vCPUs (AMD EPYC).", "DD-RSH-CAM relaxation of the host's own cell in our DFT code (14 atoms): 86 s on 8 vCPUs (AMD EPYC).", "DD-RSH-CAM band edges of the host in our DFT code (14 atoms): 120 s on 8 vCPUs (Intel Xeon).", "HSE06 single point of a reference in our DFT code, 2 runs (2 atoms): 13 to 33 s each on 8 vCPUs (AMD EPYC).", "r²SCAN single point, with a search for lower states, in our DFT code, 5 runs (84 atoms): 35 to 120 s each on 8 vCPUs (AMD EPYC, Intel Xeon).", "r²SCAN single point of a reference in our DFT code, 2 runs (2 atoms): 3 to 4 s each on 8 vCPUs (AMD EPYC)."]}